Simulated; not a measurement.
{"formula": "Sr5AgAu2", "space_group": "I4/mcm", "property": "Mössbauer parameters", "of": {"nucleus": "197Au"}, "method": {"name": "r²SCAN", "program": "dft", "known_error": "Those of linear gold(I) were 11 to 38% too small, and those of square-planar gold(III) up to 1.9 mm/s off, most of all where the measured one is near zero."}, "notes": ["Spin–orbit coupling is left out, which can move the gradients at and beside Au. In our tests it moved some heavy elements' by next to nothing, and Bi's in Bi₂Se₃ by over half.", "The line was fitted to shifts from −1.47 to +2.45 mm/s, so one outside that range may be further off."], "structure": {"cell": {"a": 8.361, "c": 15.738}, "sites": [["Sr", "4c", 0, 0, 0], ["Sr", "16l", 0.1688, 0.6688, 0.1402], ["Ag", "4a", 0, 0, 0.25], ["Au", "8h", 0.3743, 0.8743, 0]], "relaxed_in": "r²SCAN", "starting_structure": "a calculated one from the Alexandria database"}, "values": {"sites": {"Au": {"isomer_shift_mm_per_s": null, "quadrupole_splitting_mm_per_s": -1.04, "Vzz_1e21_V_per_m2": -9.77, "asymmetry": 0.06, "Vzz_axis": "at right angles to c (towards a neighbouring Au)"}}}, "ground_state": {"method": "r²SCAN", "program": "dft", "energy_above_hull_meV_per_atom": 3, "magnetic_order": "none"}, "notes_on_the_results": {"notes": ["The parameters are for atoms at rest. Velocities are for the γ ray of 77.3 keV. The splitting has the sign of eQVzz, for the ground level's tabulated quadrupole moment Q of +547 mb (Stone, IAEA, INDC(NDS)-0833, 2021).", "At Au the isomer shift comes out as +6.89 mm/s.", "By Löwdin's projections in the DFT code, Au's d orbitals hold 9.69 electrons, and dxy + dx²−y² − (dxz + dyz)/2 − dz² is 0.00, with z along the axis of Vzz. These counts move charge from anions to cations, so they compare only between sites with like neighbours, and to about 0.03 electron. A positive imbalance makes Vzz more positive, but uneven p orbitals, which aren't counted, often outweigh it.", "The isomer shift is against a source in Pt, from the density at the nucleus by a straight line that is fitted to the measured shifts of 12 sites. It misses those by nearly a fifth of their range, so the shift isn't given as a value."]}, "run_times": {"this_property": ["r²SCAN single point with electric field gradients (16 atoms, 392 k-points): 3.4 min on 4 vCPUs (Intel Xeon).", "r²SCAN single point with electric field gradients on a coarser k-mesh as a check (16 atoms, 200 k-points): 56 s on 4 vCPUs (Intel Xeon).", "r²SCAN single point (16 atoms, 200 k-points): 16 s on 16 vCPUs (AMD EPYC).", "Together these used 22 vCPU-minutes."]}}